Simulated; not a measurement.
{"formula": "CaSn0.75Rh0.25O3", "space_group": "Pnma", "property": "random alloy", "of": {"alloy": "CaSn1-xRhxO3", "x": 0.25}, "method": {"name": "r²SCAN on a special quasirandom cell of 80 atoms, at 0 K and without the entropy of mixing; the gap is HSE06's without spin–orbit coupling, from that cell's highest filled level to its lowest empty one", "program": "The DFT code, and icet 4.0 for the arrangement", "known_error": "In our one test on a magnet of a 4d or 5d metal HSE06's gap was about 2 eV wider than the measured one, and in 44 magnetic insulators of 3d metals it missed by 0.7 eV on average."}, "notes": ["The gap is that of one small arrangement, whose outermost levels may lie on a few atoms, so it can differ in a larger cell.", "In our tests two codes' mixing energies differed by up to 1.3 meV per atom, which here would be 0.03 eV in the interaction parameter.", "Without a U, r²SCAN's gap in a compound with moments on an open d shell can be several times too narrow, or missing.", "HSE06 can hold up the moments of an open d shell, and open a false gap in a compound that is really a metal, or make a real gap far too wide.", "r²SCAN can choose the wrong magnetic order for an end member, or give one to a crystal that really has none.", "Spin–orbit coupling is left out, though it is strong on Rh, and can change or remove the moments, and with them the order and any gap.", "The cell holds only 4 Rh atoms, so it is a rough stand-in for a random alloy.", "The distances are means over each shared site's 6 nearest atoms."], "structure": {"cell": {"a": 5.659, "b": 7.824, "c": 5.47}, "sites": [["Ca", "4c", 0.0554, 0.25, 0.4853], [{"Sn": 0.75, "Rh": 0.25}, "4a", 0, 0, 0], ["O", "4c", 0.4627, 0.25, 0.6028], ["O", "8d", 0.2006, 0.5535, 0.698]], "relaxed_in": "r²SCAN", "starting_structure": "one between the relaxed CaSnO3 and CaRhO3, both begun in the structure of CaSnO3, which is a measured one from the Crystallography Open Database"}, "values": {"band_gap_eV": 1.37, "mixing_energy_meV_per_atom": 18.8, "interaction_parameter_eV_per_shared_site": 0.501, "formation_energy_eV_per_atom": -2.329, "net_spin_moment_μB_per_atom": 0.05, "mean_sizes_of_spin_moments_in_atomic_spheres_μB": {"Rh": 0.52}, "density_g_per_cm3": 5.56, "volume_Å3_per_atom": 12.11, "volume_above_vegards_law_percent": 0.2, "mean_nearest_neighbour_distances_Å": {"Sn–O": 2.06, "Rh–O": 2.02}}, "ground_state": {"method": "r²SCAN", "program": "dft", "energy_above_hull_meV_per_atom": 25}, "notes_on_the_results": {"notes": ["Among measured and predicted phases the hull is of CaSnO3 (Pnma) and CaRhO3 (Cmcm), and lies 6 meV per atom below the end members in this structure, from which the mixing energy is taken.", "The cell's spins were started in the ferromagnetic order that was found for CaRhO3. No other start was tried, so a lower state may exist, and a real alloy's spins may be disordered. The mixing energy is taken from each end member's own lowest state, which for CaSnO3 has no moments.", "The structure is the supercell's average, in CaSnO3's symmetry, and the atoms lie up to 0.10 Å from its sites. A learned potential took the relaxation's first steps, and DFT finished it.", "The formation energy is relative to fcc Ca, grey Sn, fcc Rh and O₂ molecules."]}, "run_times": {"this_property": ["r²SCAN single point, 3 runs (20 atoms): from 10 s (36 k-points, spin-polarised) to 52 s (150 k-points) on 4 vCPUs, summing to 72 s.", "r²SCAN relaxation (20 atoms, 36 k-points, 5 steps): 17 s on 4 vCPUs (Intel Xeon).", "r²SCAN single point with band energies (20 atoms, 36 k-points, bands at 71 k-points): 7 s on 16 vCPUs (AMD EPYC).", "r²SCAN single point with band energies (20 atoms, 36 k-points, bands at 8 k-points): 17 s on 4 vCPUs (Intel Xeon).", "r²SCAN+SOC single point with band energies (20 atoms, 24 k-points, bands at 13 k-points): 12 s on 16 vCPUs (AMD EPYC).", "The learned potential PET-MAD, first guess at the structure, which DFT may not use (20 atoms): 11 s on 4 vCPUs (Intel Xeon).", "r²SCAN single point, 7 runs (20 atoms): from 14 s (90 k-points, light settings) to 25 s (54 k-points, spin-polarised) on 4 vCPUs, summing to 2.3 min.", "r²SCAN single point, 23 runs (spin-polarised): from 9 s (20 atoms, 90 k-points, light settings) to 11 min (80 atoms, 120 k-points) on 16 vCPUs (AMD EPYC), summing to 23 min.", "r²SCAN relaxation, 6 runs (spin-polarised): from 22 s (20 atoms, 180 k-points, 6 steps) to 12 min (80 atoms, 60 k-points, 6 steps) on 16 vCPUs (AMD EPYC), summing to 19 min.", "r²SCAN single point with band energies, 5 runs (spin-polarised): from 33 s (20 atoms, 512 k-points, bands at 22 k-points) to 18 min (80 atoms, 120 k-points, bands at 122 k-points) on 16 vCPUs (AMD EPYC), summing to 50 min.", "The learned potential PET-OMat, relaxations of the shaken end members, with the choice of their supercell (80 atoms): 31 s on 4 vCPUs (Intel Xeon).", "icet and the learned potential PET-OMat, search for a special quasirandom structure, and its relaxation to start DFT from (80 atoms): 33 s on 4 vCPUs (Intel Xeon).", "HSE06 single point with band energies (80 atoms, 8 k-points, bands at 3 k-points, spin-polarised): 6.2 min on 32 vCPUs (AMD EPYC).", "Together these used 28 vCPU-hours.", "Of these, the runs added for a random alloy's supercell (methods run: r²SCAN, a learned potential, HSE06) used 28 vCPU-hours.", "A calculation may also rest on runs that weren't added for it.", "Its runs, timed or not, include those on its pure end members."]}}